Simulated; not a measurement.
{"formula": "Bi10Mo3O24", "space_group": "C2", "property": "refractive index and optical absorption", "method": {"name": "r²SCAN by independent particles, moved to HSE06's gap, without excitons, local fields, phonons or spin–orbit coupling", "program": "dft", "known_error": "In our tests on 54 crystals with direct gaps over 1.2 eV, it missed the refractive index measured below the gap by 3% on average, while Abbe numbers were about a quarter too high, and absorption near the edge was often only half the measured."}, "notes": ["If p, d or f levels of Bi form a band edge, spin–orbit coupling mixes them, which can brighten a weak or forbidden transition, though not one that parity forbids.", "The onsets share the error of HSE06's gap. In our tests on 25 oxides of early transition metals to which it gave 2 to 4 eV, HSE06 missed the measured gap, mostly an edge of absorption, by 0.4 eV on average, and was usually too wide.", "Coordinates of k are in the reciprocal axes of the conventional cell.", "The remaining notes are on the crystal's structure and ground state.", "With spin–orbit coupling a gap in r²SCAN is usually too narrow, so it needn't be nearer the real one than the gap without."], "caution": "Some of these results are doubtful; see the notes after them.", "structure": {"cell": {"a": 23.734, "b": 5.658, "c": 8.729, "beta": 95.89}, "sites": [["Bi", "4c", 0.0367, 0.0003, 0.324], ["Bi", "4c", 0.0759, 0.5, 0.5907], ["Bi", "4c", 0.1483, 0.4789, 0.2475], ["Bi", "4c", 0.1929, 0.9182, 0.5458], ["Bi", "4c", 0.2397, 0.4764, 0.8126], ["Mo", "2a", 0, 0.5169, 0], ["Mo", "4c", 0.1265, 0.9575, 0.9251], ["O", "2b", 0, 0.2047, 0.5], ["O", "2b", 0, 0.7186, 0.5], ["O", "4c", 0.0102, 0.3472, 0.8353], ["O", "4c", 0.06, 0.6987, 0.0512], ["O", "4c", 0.0757, 0.892, 0.7666], ["O", "4c", 0.1029, 0.2669, 0.405], ["O", "4c", 0.1086, 0.1364, 0.0813], ["O", "4c", 0.1084, 0.7557, 0.4247], ["O", "4c", 0.171, 0.7153, 0.9892], ["O", "4c", 0.1757, 0.1386, 0.8372], ["O", "4c", 0.1757, 0.5725, 0.6438], ["O", "4c", 0.222, 0.7493, 0.3478], ["O", "4c", 0.2231, 0.2642, 0.313]], "relaxed_in": "r²SCAN", "starting_structure": "a calculated one from the Materials Project"}, "values": {"refractive_index_at_long_wavelengths": 2.26, "electronic_permittivity": 5.12, "refractive_index_at_589_nm": 2.35, "refractive_index_at_589_nm_by_polarisation": {"at 4° from c": 2.34, "along b": 2.35, "nearly perpendicular to the bc plane": 2.36}, "birefringence_at_long_wavelengths": 0.026, "birefringence_at_589_nm": 0.026, "abbe_number": 20, "onset_of_direct_absorption_at_1_per_μm_eV": 3.92, "onset_above_band_gap_eV": 0.1, "onset_of_direct_absorption_at_10_per_μm_eV": 4.21, "direct_absorption_at_589_nm_per_μm": 0, "efficiency_of_an_ideal_solar_cell_0.5_μm_thick_by_direct_absorption_percent": 0.1}, "ground_state": {"method": "r²SCAN", "program": "dft", "energy_above_hull_meV_per_atom": 0, "magnetic_order": "none"}, "notes_on_the_results": {"notes": ["Every transition is moved up by 0.78 eV, which makes the least direct gap 3.82 eV, as in HSE06. That is also its band gap.", "The transition across r²SCAN's least direct gap, at a point near k = (0.73, 0, −0.52), is weak: its Kane energy 2|p|²/m is 0.01 eV, as a mean over polarisations. The first transition at that point whose mean Kane energy is 1 eV or more lies 1.16 eV higher.", "The polarisations' onsets lie close together: their spread, from where one reaches 1 per μm to where all do, is 0.03 eV.", "Up to 11 eV, the mean ε₂, smoothed, has a peak of 7.5 at 7.9 eV.", "Spin–orbit coupling, which is left out, narrows the least direct gap by 0.16 eV, and may move the onsets by as much.", "The remaining notes are on the crystal's structure and ground state.", "The ground state's band edges weren't searched for again with spin–orbit coupling, so its gap with that may be too wide.", "Without spin–orbit coupling, a wide gap in r²SCAN of an oxide of Bi is typically within about 10% of the measured edge of absorption."]}, "run_times": {"this_property": ["HSE06 single point with band energies (37 atoms, 15 k-points, bands at 4 k-points): 1.7 min on 16 vCPUs (AMD EPYC).", "r²SCAN single point with independent-particle optics, 2 runs (37 atoms, 36 k-points): 34 s (1 k-point for the optics, 76 empty bands) and 15 min (135 empty bands) on 16 vCPUs (AMD EPYC).", "Together these used 4.6 vCPU-hours."]}}